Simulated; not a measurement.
{"formula": "Zn2Sn2SbP3", "space_group": "C2", "property": "surface energy and band edges", "of": {"face": "(1 0 0)", "terminations": ["half a plane of SbP, with Sn at 1.49 Å beneath it as cut", "half a plane of SbP, with Sn at 1.49 Å beneath it as cut"]}, "method": {"name": "r²SCAN+rVV10 on a slab, with HSE06 for the band edges that are marked so", "program": "dft", "known_error": "In our tests on ten faces, ionisation energies were on average 0.4 eV off in HSE06 and 0.8 in r²SCAN, and up to 1.1 and 1.7 too low (MgO), and seven faces' affinities 0.3 and 0.4 eV off on average, and up to 0.9 and 1.2; the surface energy is untested."}, "notes": ["The band edges are the crystal's own, and leave out the face's states in the gap, which either side may hold.", "The cut leaves half of one plane on each side, and a face that ends in a whole plane can have very different values.", "The cut breaks 3.0 Sn–P (2.52 Å), 3.0 Sn–Sb (2.75 Å), 3.0 Zn–P (2.37 Å) and 3.0 Zn–Sb (2.61 Å) bonds per nm², for the two new faces together.", "The slab's two sides end in the same planes, but their atoms may lie differently, so its energy and stress are their means, and any pair of numbers has one for each.", "The slab is bare and stoichiometric. A learned potential (PET-OMat) chose its cut and starting positions, from which r²SCAN+rVV10 relaxed it, with its middle held. A reconstruction may have been missed.", "The values leave out spin–orbit coupling.", "The remaining notes are on the crystal's structure and ground state.", "Without spin–orbit coupling, a narrow gap in r²SCAN+rVV10 of a compound of Sb, Te, Hg or Tl can be too wide as well as too narrow."], "caution": "Some of these results are doubtful; see the notes after them.", "values": {"mean_surface_energy_J_per_m2": 0.81, "ionisation_energy_eV": [5.03, 5.03], "electron_affinity_eV": [4.35, 4.35], "ionisation_energy_hse06_eV": [5.21, 5.21], "electron_affinity_hse06_eV": [4.15, 4.15], "empty_surface_states_below_conduction_bottom_eV": 0.2, "mean_tensile_surface_stress_averaged_over_directions_N_per_m": 1.3, "outer_atoms_move_out_from_slab_middle_A": [{"Sb": 0.17, "P": -0.04}, {"Sb": 0.16, "P": -0.04}]}, "structure": {"cell": {"a": 12.957, "b": 5.784, "c": 5.799, "beta": 116.56}, "sites": [["Zn", "4c", 0.1353, 0, 0.8619], ["Sn", "4c", 0.1284, 0.5349, 0.3912], ["Sb", "2a", 0, 0.2332, 0], ["P", "2b", 0, 0.7947, 0.5], ["P", "4c", 0.25, 0.2703, 0.7678]], "relaxed_in": "r²SCAN+rVV10", "starting_structure": "a calculated one from the Open Quantum Materials Database", "slab": {"atoms": 64, "thickness_A": 23.2, "surface_cell": {"a": 5.8, "b": 11.57, "gamma": 90.0}}}, "ground_state": {"method": "r²SCAN+rVV10", "program": "dft", "energy_above_hull_meV_per_atom": 32, "magnetic_order": "none"}, "notes_on_the_results": {"notes": ["Relaxing forms new Sb–P bonds of 2.58 Å.", "It moves Sb atoms by up to 1.0 Å, so the values are of a face that has rearranged, and may no longer end as it was cut."]}, "run_times": {"this_property": ["The learned potential PET-OMat, first guess at the structure, which DFT may not use (8 atoms): 10 s on 4 vCPUs (AMD EPYC).", "The learned potential PET-OMat, screening and relaxations of candidate slabs, 3 runs (at most 128 atoms): from 56 s (1 face) to 3.3 min (15 faces) on 16 vCPUs (Intel Xeon), summing to 5.2 min.", "r²SCAN+rVV10 single point, 31 runs: from 12 s (16 atoms, 90 k-points) to 4.1 min (32 atoms, 80 k-points, cell with vacuum) on 16 vCPUs, summing to 35 min.", "r²SCAN+rVV10 single point, 5 runs: from 25 s (8 atoms, 140 k-points) to 79 s (48 atoms, 15 k-points, cell with vacuum) on 4 vCPUs, summing to 4.0 min.", "r²SCAN+rVV10 relaxation in a fixed cell (24 atoms, 16 k-points, cell with vacuum, 8 steps): 3.0 min on 4 vCPUs (Intel Xeon 6975P-C).", "r²SCAN+rVV10 relaxation in a fixed cell (24 atoms, 42 k-points, cell with vacuum, 4 steps): 6 s on one H100 GPU.", "r²SCAN+rVV10 relaxation in a fixed cell, 10 runs (cell with vacuum): from 22 s (24 atoms, 16 k-points, 4 steps) to 7.4 min (64 atoms, 12 k-points, 10 steps) on 16 vCPUs, summing to 22 min.", "HSE06 single point with band energies (8 atoms, 75 k-points, bands at 3 k-points): 18 s on 16 vCPUs (AMD EPYC).", "r²SCAN+rVV10 single point with band energies, 2 runs (8 atoms, bands at 1 k-point): 14 s (75 k-points) and 21 s (5×5×5 k-mesh) on 4 vCPUs (Intel Xeon).", "r²SCAN+rVV10 single point with band energies, 3 runs (64 atoms, cell with vacuum): from 91 s (15 k-points, bands at 18 k-points) to 4.6 min (15 k-points, bands at 22 k-points) on 16 vCPUs, summing to 10 min.", "HSE06 single point, 5 runs (cell with vacuum): from 84 s (24 atoms, 12 k-points) to 4.5 min (48 atoms, 6 k-points) on 16 vCPUs (Intel Xeon), summing to 16 min.", "Together these used 24 vCPU-hours and 6 s of an H100.", "These runs were for 7 cuts of its faces together."]}}